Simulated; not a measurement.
{"formula": "NdPaO4", "space_group": "R-3m", "property": "band gap", "method": {"name": "HSE06, without phonons or spin–orbit coupling, but for the values that name the coupling", "program": "our DFT code", "known_error": "In our three tests on gaps that end in an empty f level, HSE06 without spin–orbit coupling lay 0 to 1.1 eV above the measured optical gap."}, "notes": ["HSE06's band edges were sought on its k-mesh, at points where the ground state's bands lie at or near their edges, and where its own levels pointed to a narrower gap. So a place that symmetry doesn't fix is usually taken from those bands, and is only rough.", "Real 4f levels can lie within the gap, and absorb light below it.", "Coordinates of k are in the reciprocal axes of the conventional cell.", "The remaining notes are on the crystal's structure and ground state.", "Few compounds of Pa have been made, so a missing competing phase is likelier than usual.", "Nd is calculated as trivalent, with its 4f electrons held in the core, so their moment and levels are left out. Its PAW file is pslibrary's, regenerated with an added f projector that was set by agreement with VASP.", "The ground state's values with spin–orbit coupling are our DFT code's without it, plus the changes that VASP finds in r²SCAN, since our DFT code can't add it with our PAW files that hold 4f electrons in the core."], "caution": "The crystal's structure or ground state is in some doubt; see the notes after the results.", "structure": {"cell": {"a": 3.909, "c": 18.727}, "sites": [["Nd", "3a", 0, 0, 0], ["Pa", "3b", 0, 0, 0.5], ["O", "6c", 0, 0, 0.1332], ["O", "6c", 0, 0, 0.384]], "relaxed_in": "r²SCAN", "starting_structure": "a calculated one from the Alexandria database"}, "values": {"band_gap_eV": 5.0, "gap_type": "indirect", "valence_top_at": "near k = (0.24, 0, 0.91)", "conduction_bottom_at": "zone-boundary point k = (0.5, 0, 0.5)", "least_direct_gap_eV": 5.12, "least_direct_gap_at": "zone-boundary point k = (0.5, 0, 0.5)", "band_gap_with_spin_orbit_eV": 4.75, "least_direct_gap_with_spin_orbit_eV": 4.85}, "ground_state": {"method": "r²SCAN", "program": "our DFT code", "energy_above_hull_meV_per_atom": 0, "band_gap_eV": 3.68, "band_gap_with_spin_orbit_eV": 3.43, "magnetic_order_without_4f_moments": "none"}, "notes_on_the_results": {"notes": ["The gap with spin–orbit coupling is HSE06's, less the 0.25 eV that the coupling takes from the gap in VASP's r²SCAN on this structure. That is only an estimate, and may be too wide, since VASP's band edges weren't searched for. The least direct gap with it is estimated in the same way. The coupling can't be added in our DFT code, since our PAW files with 4f electrons in the core are only scalar-relativistic.", "The remaining notes are on the crystal's structure and ground state.", "The ground state's band edges weren't searched for again with spin–orbit coupling, so its gap with that may be too wide."]}, "run_times": {"this_property": ["Our DFT code, HSE06 single point with band energies (6 atoms, 64 k-points, bands at 5 k-points): 14 s on 16 vCPUs (AMD EPYC)."]}}